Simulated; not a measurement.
{"formula": "BaTiNiAs2", "space_group": "I-4m2", "property": "band gap", "method": {"name": "HSE06, without phonons or spin–orbit coupling, but for the values that name the coupling", "program": "dft", "known_error": "In our tests on eight compounds of Cr, Fe, Co or Ni without moments, HSE06's gap was always wider than the measured one, by 0.5 to 2.3 eV, about as much as it lay above plain r²SCAN's."}, "notes": ["HSE06's band edges were sought on its k-mesh, at points where the ground state's bands lie at or near their edges, and where its own levels pointed to a narrower gap. So a place that symmetry doesn't fix is usually taken from those bands, and is only rough.", "The change that spin–orbit coupling makes to the gap is from HSE06 made self-consistent with it.", "Coordinates of k are in the reciprocal axes of the conventional cell."], "structure": {"cell": {"a": 4.02, "c": 13.472}, "sites": [["Ba", "2a", 0, 0, 0], ["Ti", "2c", 0, 0.5, 0.25], ["Ni", "2d", 0, 0.5, 0.75], ["As", "4e", 0, 0, 0.3561]], "relaxed_in": "r²SCAN", "starting_structure": "a calculated one from the Alexandria database"}, "values": {"band_gap_eV": 0.38, "gap_type": "indirect", "valence_top_at": "zone-boundary point k = (0, 0, 1)", "conduction_bottom_at": "near k = (0, 0, 0.5)", "least_direct_gap_eV": 0.42, "least_direct_gap_at": "near k = (0, 0, 0.57)", "band_gap_with_spin_orbit_eV": 0.35, "least_direct_gap_with_spin_orbit_eV": 0.4}, "ground_state": {"method": "r²SCAN", "program": "dft", "energy_above_hull_meV_per_atom": 0, "band_gap_eV": 0.09, "magnetic_order": "none"}, "notes_on_the_results": {"notes": ["At their nearest, the two edges' k-points lie 0.23 Å⁻¹ apart."]}, "run_times": {"this_property": ["HSE06 single point with band energies, 4 runs (5 atoms, 147 k-points): from 18 s to 23 s (both of those: bands at 6 k-points) on 16 vCPUs (AMD EPYC), summing to 80 s.", "r²SCAN+SOC single point with band energies (5 atoms, 243 k-points, with a search for the band edges over many further k-points): 5 s on 16 vCPUs (AMD EPYC).", "HSE06+SOC single point with band energies, 3 runs (5 atoms, 147 k-points): from 96 s (bands at 4 k-points) to 2.4 min (bands at 5 k-points) on 16 vCPUs (AMD EPYC), summing to 6.2 min.", "Together these used 2.0 vCPU-hours."]}}